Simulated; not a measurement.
{"formula": "LaPdIn4", "space_group": "Cmcm", "property": "plasma frequency and Fermi velocity", "method": {"name": "r²SCAN", "program": "The DFT code and BoltzTraP2 26.3.1", "known_error": "In our tests on 28 metals, its plasma frequencies missed the measured ones by 13% in the median and were mostly too high, most of all in the magnets Fe and FeSn, at 1.7 and 2.6 times the measured."}, "notes": ["BoltzTraP2 interpolated the bands from 2261 irreducible k-points. The sums over the Fermi surface are at 300 K, without spin–orbit coupling. The plasma frequency is Drude's, unscreened. All electrons are taken to have one mean free path λ, which isn't calculated. Correlations that make electrons heavier are left out."], "structure": {"cell": {"a": 4.593, "b": 17.072, "c": 7.385}, "sites": [["La", "4c", 0, 0.3809, 0.25], ["Pd", "4c", 0, 0.725, 0.25], ["In", "4a", 0, 0, 0], ["In", "4c", 0, 0.5699, 0.25], ["In", "8f", 0, 0.1844, 0.05]], "relaxed_in": "r²SCAN", "starting_structure": "a calculated one from the Open Quantum Materials Database"}, "values": {"plasma_frequency_eV": 4.15, "rms_fermi_velocity_1e5_m_per_s": 6.92, "resistivity_times_mean_free_path_1e-16_ohm_m2": 21.3, "lowest_plasma_frequency_eV": 3.39, "highest_plasma_frequency_eV": 4.74, "resistivity_times_mean_free_path_along_best_axis_1e-16_ohm_m2": 17.3, "resistivity_times_mean_free_path_along_worst_axis_1e-16_ohm_m2": 29.3}, "ground_state": {"method": "r²SCAN", "program": "dft", "energy_above_hull_meV_per_atom": 0, "magnetic_order": "none"}, "notes_on_the_results": {"notes": ["The plasma frequency is 4.74 eV along a, 4.20 along c and 3.39 along b, with a root mean square of 4.15.", "The resistivity times λ is 17.3 × 10⁻¹⁶ Ω m² along a, 20.5 along c and 29.3 along b, with a harmonic mean of 21.3."]}, "run_times": {"this_property": ["r²SCAN single point with band energies, 10 runs (12 atoms, 162 k-points): from 11 s (bands at 70 k-points) to 79 s (bands at 1,130 k-points) on 16 vCPUs (AMD EPYC), summing to 5.5 min.", "BoltzTraP2, band interpolation and Boltzmann transport, 5 runs (12 atoms): from 5 s (6 bands, 70 irreducible k-points) to 33 s (7 bands, 2,261 irreducible k-points) on 4 vCPUs (AMD EPYC), summing to 60 s.", "Together these used 92 vCPU-minutes."]}}